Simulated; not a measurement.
{"formula": "Au8GaAl2", "space_group": "C2/m", "property": "relaxed structure and formation energy", "method": {"name": "r²SCAN", "program": "our DFT code", "known_error": "On alloys and other crystals with few anions or none in our tests, it missed measured formation enthalpies by 0.05 eV per atom and volumes by 1.5% on average. Its competing phases and elements may have used any of our builds. Put on one zero, their energies agreed within 0.13 meV per atom in nine of ten, but about one magnetic run in fifty ended in another state."}, "notes": ["A learned potential took the relaxation's first steps, and DFT finished it. No distortion of lower symmetry was looked for, except any that an order of spins or orbitals brings, so the crystal may be unstable against one.", "The values with spin–orbit coupling rest on a further run, with no atom moved. All the others leave it out. In our tests on six compounds, our DFT code and VASP differed by 0.01 eV per atom on average in the coupling's effect on the formation energy.", "The hull is built from a list of measured and predicted phases of these elements, in the same method. Most of those were relaxed by a learned potential and then loosely by DFT, which in a few left the potential's cell as it was.", "In our tests the cohesive energies of 22 transition metals missed by 0.4 eV per atom on average, and a compound carries its elements' errors in proportion.", "The states at the Fermi level are averaged over about 0.1 eV.", "A label such as Au1 counts that element's sites, in the structure's order.", "The formation energy is relative to fcc Au, α-Ga and fcc Al.", "Our list of phases has no other structure of this formula, so none was compared."], "structure": {"cell": {"a": 7.443, "b": 13.567, "c": 4.61, "beta": 125.31}, "sites": [["Au", "4g", 0, 0.1201, 0], ["Au", "4i", 0.3595, 0, 0.1259], ["Au", "8j", 0.24, 0.3162, 0.2505], ["Ga", "2c", 0, 0, 0.5], ["Al", "4h", 0, 0.3415, 0.5]], "relaxed_in": "r²SCAN", "before_relaxation": {"source": "a calculated one from the Alexandria database", "space_group": "C2/m", "cell": {"a": 7.483, "b": 13.52, "c": 4.743, "beta": 125.17}, "sites": [["Au", "4g", 0, 0.1195, 0], ["Au", "4i", 0.3645, 0, 0.1291], ["Au", "8j", 0.2392, 0.3159, 0.2516], ["Ga", "2c", 0, 0, 0.5], ["Al", "4h", 0, 0.3413, 0.5]]}}, "values": {"formation_energy_eV_per_atom": -0.206, "energy_above_hull_meV_per_atom": 23, "cohesive_energy_eV_per_atom": 3.61, "band_gap_eV": 0.0, "states_at_fermi_level_per_eV_per_atom": 0.21, "unenhanced_sommerfeld_coefficient_mJ_per_K2_per_mol_of_atoms": 0.5, "density_g_per_cm3": 14.86, "volume_Å3_per_atom": 17.27, "magnetic_order": "none", "formation_energy_with_spin_orbit_eV_per_atom": -0.218, "band_gap_with_spin_orbit_eV": 0.0, "states_at_fermi_level_with_spin_orbit_per_eV_per_atom": 0.22, "dimensions_of_bonding": 3, "is_polar": false, "nearest_neighbours_Å": {"Au–Ga": 2.56, "Au–Al": 2.57}, "neighbours": {"Au1": "2 Ga at 2.82 Å, 9 Au at 2.89 to 3.26 Å and 2 Al at 3.08 Å", "Au2": "1 Ga at 2.56 Å, 2 Al at 2.57 Å and 6 Au at 2.82 to 2.92 Å", "Au3": "3 Al (1 at 2.65, 1 at 2.66 and 1 at 2.85 Å), 8 Au at 2.85 to 3.16 Å and 1 Ga at 2.95 Å", "Ga": "10 Au (2 at 2.56, 4 at 2.82 and 4 at 2.95 Å)", "Al": "10 Au at 2.57 to 3.08 Å"}, "lowest_mixture_of_other_formulas": [{"formula": "Au4Al", "space_group": "P2_13", "share_of_atoms": 0.398, "formation_energy_eV_per_atom": -0.212, "structure_is_from": "the Materials Project"}, {"formula": "Au8Al3", "space_group": "R-3c", "share_of_atoms": 0.375, "formation_energy_eV_per_atom": -0.274, "structure_is_from": "the Materials Project"}, {"formula": "Au3Ga2", "space_group": "Pnma", "share_of_atoms": 0.227, "formation_energy_eV_per_atom": -0.187, "structure_is_from": "Alexandria"}], "energy_above_that_mixture_meV_per_atom": 23}, "notes_on_the_results": {"notes": ["No lower state came from starting with parallel spins."]}, "run_times": {"relaxation_and_ground_state": ["The learned potential PET-MAD, first guess at the structure, which DFT may not use (11 atoms): 14 s on 4 vCPUs (AMD EPYC).", "Our DFT code, r²SCAN single point, 2 runs (11 atoms): 16 s (192 k-points, light settings) and 17 s (54 k-points, spin-polarised) on 4 vCPUs (AMD EPYC).", "Our DFT code, r²SCAN single point, 3 runs (11 atoms): from 10 s (192 k-points, spin-polarised, light settings) to 13 s (480 k-points) on 16 vCPUs (AMD EPYC), summing to 33 s.", "Our DFT code, r²SCAN relaxation, 2 runs (11 atoms): 17 s (192 k-points, 7 steps) and 28 s (480 k-points, 6 steps) on 16 vCPUs (AMD EPYC).", "Our DFT code, r²SCAN single point with band energies (11 atoms, 240 k-points, bands at 346 k-points): 22 s on 16 vCPUs (AMD EPYC).", "Our DFT code, r²SCAN single point with density of states (11 atoms, 112 k-points, 896-point k-mesh for the density of states): 13 s on 16 vCPUs (AMD EPYC).", "Our DFT code, r²SCAN+SOC single point with density of states (11 atoms, 112 k-points, 896-point k-mesh for the density of states): 46 s on 16 vCPUs (AMD EPYC).", "Together these used 46 vCPU-minutes."]}}